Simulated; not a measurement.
{"formula": "CsLiSO4", "space_group": "P2_1/c", "property": "dielectric response", "method": {"name": "r²SCAN perturbation theory, at 0 K", "program": "dft", "known_error": "In our tests against measurements, in r²SCAN, electronic permittivities of main-group and closed-shell compounds were typically 4% too high (65 crystals), and static ones under 20 were 4% off (85, mostly measured at room temperature)."}, "notes": ["The indices and the reflectance, at normal incidence, hold well below the gap and above the vibrations, and the polarisability is by Clausius and Mossotti's relation. A single permittivity is a mean over directions, and the single index and the reflectance follow from the mean electronic permittivity. The principal indices are listed lowest first, and the birefringence is their spread.", "Tensors have x along a and y in the plane of a and b, and a Born tensor is that of the atom at its site's listed position, with a row for each direction of the field. An element's sites are numbered in the structure's order.", "The listed frequencies are harmonic, at Γ and transverse, with each degenerate set given once. Stability away from Γ wasn't calculated.", "The remaining notes are on the crystal's structure and ground state.", "The gap in r²SCAN is typically 20 to 30% too narrow, by our tests."], "structure": {"cell": {"a": 5.44, "b": 8.904, "c": 10.833, "beta": 119.86}, "sites": [["Cs", "4e", 0.0358, -0.0012, 0.2801], ["Li", "4e", 0.3381, 0.6781, 0.5846], ["S", "4e", 0.3271, 0.2013, 0.0815], ["O", "4e", 0.0362, 0.2532, 0.9788], ["O", "4e", 0.3359, 0.0358, 0.0862], ["O", "4e", 0.4087, 0.2392, 0.7243], ["O", "4e", 0.4742, 0.7415, 0.964]], "relaxed_in": "r²SCAN", "starting_structure": "a calculated one from the Materials Project"}, "values": {"static_permittivity": 6.51, "electronic_permittivity": 2.32, "ionic_permittivity": 4.19, "refractive_index": 1.52, "principal_refractive_indices": [1.522, 1.525, 1.526], "birefringence": 0.004, "reflectance_below_the_gap": 0.043, "electronic_polarisability_Å3_per_formula_unit": 8.32, "static_permittivity_tensor": [[6.15, 0, 0.14], [0, 7.23, 0], [0.14, 0, 6.15]], "electronic_permittivity_tensor": [[2.32, 0, 0], [0, 2.33, 0], [0, 0, 2.32]], "born_charges_e": [{"site": "Cs", "mean": 1.33, "tensor": [[1.32, 0, 0.02], [0, 1.36, 0], [-0.03, 0.02, 1.31]]}, {"site": "Li", "mean": 1.15, "tensor": [[1.17, 0.01, -0.06], [0.03, 1.1, 0.09], [0.07, 0, 1.17]]}, {"site": "S", "mean": 3.36, "tensor": [[3.36, 0, -0.12], [-0.02, 3.35, 0.17], [0.06, 0.03, 3.38]]}, {"site": "O1", "mean": -1.46, "tensor": [[-1.64, 0.19, -0.48], [0.17, -1.15, 0.21], [-0.56, 0.26, -1.58]]}, {"site": "O2", "mean": -1.46, "tensor": [[-1.05, 0.01, 0.03], [0.02, -2.3, 0.02], [-0.01, 0.04, -1.02]]}, {"site": "O3", "mean": -1.47, "tensor": [[-1.13, -0.12, 0.28], [-0.1, -1.19, 0.57], [0.21, 0.48, -2.09]]}, {"site": "O4", "mean": -1.46, "tensor": [[-2.03, -0.36, 0.33], [-0.33, -1.17, 0.04], [0.27, 0.06, -1.17]]}], "infrared_active_frequencies_cm-1": [41, 50, 51, 53, 63, 79, 88, 89, 97, 105, 129, 131, 134, 147, 163, 396, 400, 402, 420, 424, 440, 453, 459, 468, 471, 611, 613, 619, 621, 627, 633, 1014, 1015, 1101, 1109, 1117, 1131, 1177, 1188], "permittivity_that_each_adds": [0.62, 0.02, 0.01, 0.24, 0.52, 0.72, 0.46, 0.38, 0.05, 0.01, 0.05, 0.02, 0.04, 0.01, 0.01, 0.16, 0.17, 0.0, 0.02, 0.19, 0.0, 0.05, 0.06, 0.0, 0.06, 0.01, 0.0, 0.01, 0.01, 0.0, 0.01, 0.0, 0.0, 0.09, 0.0, 0.09, 0.08, 0.0, 0.01], "other_optical_frequencies_cm-1": [33, 40, 49, 51, 53, 61, 68, 69, 84, 93, 95, 112, 122, 127, 140, 143, 160, 188, 386, 389, 406, 406, 425, 431, 452, 453, 471, 474, 612, 612, 617, 621, 646, 656, 1011, 1014, 1104, 1106, 1120, 1154, 1154, 1193], "highest_polar_longitudinal_frequency_cm-1": 1216}, "ground_state": {"method": "r²SCAN", "program": "dft", "energy_above_hull_meV_per_atom": 0, "magnetic_order": "none"}, "notes_on_the_results": {"notes": ["Of the 4.19 that the ions add to the mean permittivity, 0.72 comes from the vibration at 79 cm⁻¹ (kinetic energy 42% O, 40% Cs and 15% S), 0.62 from that at 41 cm⁻¹ (53% O, 34% Cs and 11% S) and 0.52 from that at 63 cm⁻¹ (66% O and 25% Cs). The polar vibrations' mean frequency, weighted by what each adds and taken over inverse squares, is 71 cm⁻¹.", "The lowest optical vibration's kinetic energy is 50% Cs and 39% O, and the highest one's 57% O and 43% S.", "The structure's symmetry forbids piezoelectricity."]}, "run_times": {"this_property": ["r²SCAN DFPT Γ-point phonons, permittivity and Born charges with their ground state (28 atoms, 24 k-points, further k-points of its own for the field's response): 1.9 min on 16 vCPUs (Intel Xeon)."]}}